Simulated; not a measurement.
{"formula": "CaNi4C", "space_group": "P6/mmm", "property": "electric field gradients and quadrupole couplings", "method": {"name": "r²SCAN", "program": "our DFT code", "known_error": "In our tests on 74 crystals, none a known magnet or with a U, 83 quadrupole couplings lay typically 10% from the measured ones, but small ones can be far off, and in four salts with nearly degenerate d orbitals Fe's Mössbauer splittings were mostly 1.6 to 3 times too large."}, "notes": ["The gradients are for atoms at rest. Vzz is the tensor's principal value of largest size. A coupling is the size of eQVzz/h, for the isotope's tabulated quadrupole moment Q (Stone, IAEA, INDC(NDS)-0833, 2021). A site's number counts its element's sites in the structure's order.", "The gradients are those of the magnetic state, whose order, uneven filling of the orbitals or slight distortion can give a site a gradient or an asymmetry that the structure's symmetry forbids. Where it makes a site's atoms differ, the largest is given. An NQR line leaves out the hyperfine field of that order, which would split it."], "caution": "Some of these results are doubtful; see the notes after them.", "values": {"sites": {"Ca1": {"Vzz_1e21_V_per_m2": 3.01, "asymmetry": 0.0, "Vzz_axis": "along c", "isotope": "43Ca", "quadrupole_coupling_size_MHz": 2.97, "highest_NQR_line_MHz": 0.636}, "Ca2": {"Vzz_1e21_V_per_m2": 2.9, "asymmetry": 0.0, "Vzz_axis": "along c", "isotope": "43Ca", "quadrupole_coupling_size_MHz": 2.86, "highest_NQR_line_MHz": 0.612}, "Ni1": {"Vzz_1e21_V_per_m2": -0.66, "asymmetry": 0.0, "isotope": "61Ni", "quadrupole_coupling_size_MHz": 2.57, "highest_NQR_line_MHz": 1.29}, "Ni2": {"Vzz_1e21_V_per_m2": 1.41, "asymmetry": 0.32, "isotope": "61Ni", "quadrupole_coupling_size_MHz": 5.51, "highest_NQR_line_MHz": 2.8}, "C": {"Vzz_1e21_V_per_m2": -0.06, "asymmetry": 0.0}}}, "structure": {"cell": {"a": 5.014, "c": 6.62}, "sites": [["Ca", "1a", 0, 0, 0], ["Ca", "1b", 0, 0, 0.5], ["Ni", "2c", "1/3", "2/3", 0], ["Ni", "6i", 0.5, 0, 0.3053], ["C", "2d", "1/3", "2/3", 0.5]], "relaxed_in": "r²SCAN", "starting_structure": "a calculated one, made by putting other elements into a structure from the Materials Project or the Crystallography Open Database and relaxing it with the learned potential PET-OMat"}, "ground_state": {"method": "r²SCAN", "program": "our DFT code", "energy_above_hull_meV_per_atom": 20, "magnetic_order": "antiferromagnetic"}, "notes_on_the_results": {"notes": ["The gradient at Ni1 and Ni2 is less sure than the known error says. In our repeats of gradients over 0.3 × 10²¹ V/m² that passed our other checks, our DFT code's and VASP's sizes differed by over a quarter at 17 of 48 sites of Ni and 12 of 44 of Ir, against 4% of all others.", "At Ni1, Ni2 and C, a coarser mesh of k-points may change the gradient by up to a quarter, or by 0.04 × 10²¹ V/m² where it is small.", "The remaining notes are on the crystal's structure and ground state.", "Only some starts reach its moments, and DFT often gives such a metal moments that the real one lacks, so this one's may not be real."]}, "run_times": {"this_property": ["Our DFT code, r²SCAN single point with electric field gradients, 2 runs (24 atoms, spin-polarised): 37 s (400 k-points) and 53 s (845 k-points) on 16 vCPUs (AMD EPYC)."]}}